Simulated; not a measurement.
{"formula": "Ba2MgSn3", "space_group": "Cm", "property": "electric field gradients and quadrupole couplings", "method": {"name": "r²SCAN", "program": "dft", "known_error": "In our tests on 74 crystals, 83 quadrupole couplings of various elements lay typically 10% from the measured ones, and within 25% four times in five, though small ones can be far off."}, "notes": ["The gradients are for atoms at rest. Vzz is the tensor's principal value of largest size. A coupling is the size of eQVzz/h, for the isotope's tabulated quadrupole moment Q (Stone, IAEA, INDC(NDS)-0833, 2021). A site's number counts its element's sites in the structure's order.", "Spin–orbit coupling is left out, which can move the gradients at and beside Sn. In our tests it moved some heavy elements' by next to nothing, and Bi's in Bi₂Se₃ by over half."], "caution": "Some of these results are doubtful; see the notes after them.", "structure": {"cell": {"a": 13.345, "b": 4.881, "c": 8.41, "beta": 129.14}, "sites": [["Ba", "2a", 0, 0, 0], ["Ba", "2a", 0.4908, 0, 0.476], ["Mg", "2a", 0.2321, 0, 0.898], ["Sn", "2a", 0.2184, 0, 0.5497], ["Sn", "2a", 0.727, 0, 0.0526], ["Sn", "2a", 0.7979, 0, 0.4586]], "relaxed_in": "r²SCAN", "starting_structure": "a calculated one from the Alexandria database"}, "values": {"sites": {"Ba1": {"Vzz_1e21_V_per_m2": 4.22, "asymmetry": 0.85, "isotope": "137Ba", "quadrupole_coupling_size_MHz": 24.1, "highest_NQR_line_MHz": 13.4}, "Ba2": {"Vzz_1e21_V_per_m2": -4.87, "asymmetry": 0.26, "isotope": "137Ba", "quadrupole_coupling_size_MHz": 27.8, "highest_NQR_line_MHz": 14.0}, "Mg": {"Vzz_1e21_V_per_m2": 2.29, "asymmetry": 0.09, "Vzz_axis": "at 90° to its shortest bond (to Sn)", "isotope": "25Mg", "quadrupole_coupling_size_MHz": 11.0, "highest_NQR_line_MHz": 3.3}, "Sn1": {"Vzz_1e21_V_per_m2": 15.8, "asymmetry": 0.98}, "Sn2": {"Vzz_1e21_V_per_m2": 15.8, "asymmetry": 0.24}, "Sn3": {"Vzz_1e21_V_per_m2": -8.92, "asymmetry": 0.28}}}, "ground_state": {"method": "r²SCAN", "program": "dft", "energy_above_hull_meV_per_atom": 58, "magnetic_order": "none"}, "notes_on_the_results": {"notes": ["At Ba1, Ba2, Sn1, Sn2 and Sn3, a coarser mesh of k-points may change the gradient by up to a quarter, or by 0.04 × 10²¹ V/m² where it is small.", "Where the asymmetry is near 1, Vzz's sign and axis say little.", "The remaining notes are on the crystal's structure and ground state.", "The ground state's bands, in r²SCAN, touch or overlap only slightly, and that functional can close a real gap."]}, "run_times": {"this_property": ["r²SCAN single point with electric field gradients, 2 runs (6 atoms): 18 s (864 k-points) and 42 s (1,944 k-points) on 16 vCPUs (AMD EPYC)."]}}